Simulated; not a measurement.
{"formula": "Mg4IrPtGe2", "space_group": "P-6m2", "property": "optical response and colour of a metal", "method": {"name": "r²SCAN", "program": "dft", "known_error": "In our tests on 21 metals, its reflectance near 633 nm missed the measured one by 4 percentage points in the median, but by 19 to 28 in copper, TiN and AuAl₂, and in an earlier test by 38 in VN."}, "notes": ["The spectrum is that of independent particles, without local fields or spin–orbit coupling. The free electrons' damping isn't calculated, but taken as 0.1 eV. The transitions between bands are smeared by 0.1 eV, and their lifetimes, which would smooth peaks and dips, are left out.", "A reflectance is a flat surface's at normal incidence, and the colour is that of its mirror reflection in daylight. They and ε are means over polarisations. The film is free-standing and has that mean ε, and the sunlight is AM1.5G. The sphere is far smaller than the wavelength, and a value for a range is a mean over photon energy. The dip is the lowest clear local minimum from 390 to 750 nm, and its place is only rough.", "The lowest plasmon is taken as the first energy at which ε₁ rises through zero with an ε₂ under 2, or under 5 if that zero is sharp. The strongest peak of energy loss can lie far higher. Over 8 eV ε₁ often grazes zero, so the plasmon can be many eV wide, and another zero could have counted. Its energy hasn't been tested against measurement."], "structure": {"cell": {"a": 4.324, "c": 8.602}, "sites": [["Mg", "2g", 0, 0, 0.3294], ["Mg", "2h", "1/3", "2/3", 0.1628], ["Ir", "1a", 0, 0, 0], ["Pt", "1d", "1/3", "2/3", 0.5], ["Ge", "1e", "2/3", "1/3", 0], ["Ge", "1f", "2/3", "1/3", 0.5]], "relaxed_in": "r²SCAN", "starting_structure": "a calculated one from the Open Quantum Materials Database"}, "values": {"unscreened_plasma_energy_of_free_electrons_eV": 4.42, "least_unscreened_plasma_energy_over_polarisations_eV": 0.65, "polarisation_of_plasmon_and_onset": "across c", "lowest_plasmon_eV": 16.8, "interband_onset_eV": null, "reflectance_percent": {"450 nm": 48, "550 nm": 49, "633 nm": 49, "650 nm": 48}, "permittivity_at_633_nm": {"ε1": 5.4, "ε2": 17}, "dip_in_reflectance": {"wavelength_nm": 700, "reflectance_percent": 46}, "interband_ε2": {"0.5 eV": 12, "0.75 eV": 23, "1 eV": 16, "1.25 eV": 19, "1.5 eV": 12, "2 eV": 17, "3 eV": 11, "5 eV": 8.6}, "colour_CIELAB": {"L*": 75, "a*": 1, "b*": 2, "C*": 3}, "sunlight_absorbed_by_an_opaque_piece_percent": 49, "daylight_through_a_10_nm_film_percent": 30, "width_of_hyperbolic_range_eV": 0.3, "absorption_of_a_small_sphere_in_water_um2_per_um3": {"400 to 700 nm": 16, "700 to 1350 nm": 5.2}, "mean_interband_ε2_from_800_to_2500_nm": 17}, "ground_state": {"method": "r²SCAN", "program": "dft", "energy_above_hull_meV_per_atom": 0, "magnetic_order": "none"}, "notes_on_the_results": {"notes": ["The free electrons' plasma energy is 4.42 eV (5.4 across c and 0.7 along c). The plasmon is given for light polarised across c, where the crystal conducts best. That polarisation's ε₁ first rises through zero at 1.69 eV, but with an ε₂ of 16 that is too damped to count as a plasmon. The lowest zero that is sharp, or has little loss, is the plasmon at 16.80 eV.", "Up to 8 eV, the mean ε₂ of the transitions between bands has local peaks of 24 at 0.7 eV, 20 at 1.2 eV, 17 at 2.0 eV and 12 at 4.4 eV. For light polarised across c, the ε₂ of the transitions between bands is already over 1 at 0.3 eV, the lowest energy that is looked at, so no onset is given. A clear window, in which it stays under 1 just above the plasmon, is looked for only where the plasmon lies under 5 eV.", "At 633 nm, by axis, ε is 0.68 + 20i across c and 15 + 11i along c. Depending on the polarisation, it reflects 53% across c and 41% along c, a contrast of 12 points.", "Between 0.5 and 5 eV, a small sphere of it in water absorbs with its most prominent peak at 3.24 eV, where its cross-section for each volume is 33 μm² per μm³ and ε is −0.97 + 7.9i for the polarisation that absorbs most. By 5 eV that cross-section has risen further, to 53. The sphere's plasmon needs ε₁ near −3.5 and a small ε₂.", "From 0.3 eV, the lowest energy that is looked at, to 0.60 eV the crystal is hyperbolic: ε₁ is negative for one polarisation and positive for another, and in both larger in size than ε₂. The loss matters least at 0.33 eV, where ε is −200 + 84i across c and 14 + 3.4i along c. Its upper end is set by the negative ε₁, and just beyond it ε is −37 + 38i across c."]}, "run_times": {"this_property": ["r²SCAN single point with independent-particle optics (8 atoms, 500 k-points, 52 empty bands): 23 min on 4 vCPUs (AMD EPYC)."]}}